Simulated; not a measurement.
{"formula": "Hf2InN", "space_group": "R-3m", "property": "electric field gradients and quadrupole couplings", "method": {"name": "r²SCAN", "program": "dft", "known_error": "In our tests on 74 crystals, 83 quadrupole couplings of various elements lay typically 10% from the measured ones, and within 25% four times in five, though small ones can be far off."}, "notes": ["The gradients are for atoms at rest. Vzz is the tensor's principal value of largest size. A coupling is the size of eQVzz/h, for the isotope's tabulated quadrupole moment Q (Stone, IAEA, INDC(NDS)-0833, 2021).", "Spin–orbit coupling is left out, which can move the gradients at and beside Hf and In. In our tests it moved some heavy elements' by next to nothing, and Bi's in Bi₂Se₃ by over half."], "caution": "Some of these results are doubtful; see the notes after them.", "structure": {"cell": {"a": 3.226, "c": 22.306}, "sites": [["Hf", "6c", 0, 0, 0.2229], ["In", "3a", 0, 0, 0], ["N", "3b", 0, 0, 0.5]], "relaxed_in": "r²SCAN", "starting_structure": "a calculated one from the Alexandria database"}, "values": {"sites": {"Hf": {"Vzz_1e21_V_per_m2": 7.28, "asymmetry": 0.0, "isotope": "177Hf", "quadrupole_coupling_size_MHz": 593, "highest_NQR_line_MHz": 127}, "In": {"Vzz_1e21_V_per_m2": -24.2, "asymmetry": 0.0, "Vzz_axis": "along c", "isotope": "115In", "quadrupole_coupling_size_MHz": 452, "highest_NQR_line_MHz": 75.4}, "N": {"Vzz_1e21_V_per_m2": -0.06, "asymmetry": 0.0, "isotope": "14N", "quadrupole_coupling_size_MHz": 0.028, "highest_NQR_line_MHz": 0.021}}}, "ground_state": {"method": "r²SCAN", "program": "dft", "energy_above_hull_meV_per_atom": 43, "magnetic_order": "none"}, "notes_on_the_results": {"notes": ["By Löwdin's projections, In's p orbital along the axis of Vzz holds 1.05 electrons, and the two across it 0.64 each on average. These counts move charge from anions to cations, so they compare only between sites with like neighbours, and to about 0.03 electron. In our tests such counts followed large changes of a gradient, but not always those of about 10%.", "At Hf and N, a coarser mesh of k-points may change the gradient by up to a quarter, or by 0.04 × 10²¹ V/m² where it is small.", "The remaining notes are on the crystal's structure and ground state.", "The crystal lies 43 meV per atom above another structure of this formula, one built by analogy with a form of Zr₂InN, in space group P6_3/mmc."]}, "run_times": {"this_property": ["r²SCAN single point with electric field gradients (4 atoms, 17,150 k-points): 25 s on 16 vCPUs (AMD EPYC).", "r²SCAN single point with electric field gradients (4 atoms, 6,250 k-points): 33 s on 4 vCPUs (AMD EPYC).", "r²SCAN single point (4 atoms, 3,267 k-points): 29 s on 4 vCPUs (AMD EPYC).", "Together these used 11 vCPU-minutes."]}}